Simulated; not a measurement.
{"material": "amorphous Ca₀.₉Hf₀.₁O₁.₁ on monolayer WS₂", "family": "amorphous insulators on monolayer channels", "design": {"channel": "WS2", "host": "Ca", "guest": "Hf", "share": 0.1, "nitrogen": 0}, "what": "one periodic stack of amorphous Ca₀.₉Hf₀.₁O₁.₁ and monolayer WS₂, with two interfaces", "formula": "Ca52Hf6W12H8O68S24", "method": "A stack is periodic, with one perfect trigonal prismatic sheet of 12 formula units between the two faces of a film of the insulator. The film was melted and quenched alone by the learned potential PET-MAD, with every mass set to 25 u, and four hydrogens on each face, which extra anions balance (two H₂O in an oxide). Restraints kept it within 21 Å, the anions apart, and each hydrogen on an anion near its face. That potential, with D3's dispersion, laid the sheet on the film and set the stack's height. Then r²SCAN+rVV10 relaxed its atoms for up to about eight steps at Γ, and r²SCAN at one other k-point lined up the sheet and the film's middle by the potentials at their atoms. The insulator's edges are medians over 6 cells of the glass alone, which PET-MAD quenched and r²SCAN relaxed. They are from PBE0 with 1/ε∞ of exact exchange, in one snapshot of PET-MAD's zero-point and 300 K vibrations. The sheet is cut from the 2H crystal, as r²SCAN+rVV10 relaxes that. Its edges are the free sheet's in HSE06, each moved as spin–orbit coupling moves r²SCAN's. The code is our DFT code, but for the crystal, the spin–orbit shifts and the glass's ε∞, which are VASP's.", "check_against_measurements": {"summary": "This method failed its check, against 20 barriers for holes by photoemission on MoS₂ and WS₂ of one or more layers. A change of insulator was 1.31 eV off (root mean square), where 0.5 was allowed and predicting no change gives 1.28. The values were 1.0 eV off, and the worst, one each of TiO₂ and ZnO, 2.5 eV. Three changes of channel on silica were 0.95 eV off, against 0.57. Six conduction edges by internal photoemission were from 0.4 eV too low to 1.4 eV too high. These figures are from before hydrogen was tethered to the anions in the melt. The channel's gap, which the barrier for electrons subtracts, is unchecked, as are the density, the permittivity and the bonds.", "properties": {}}, "caveats": ["The barriers rest on the dipoles of the film's faces, which the potential and the assumed amount of hydrogen set, and the standard errors leave that out. The potential feels no long-range field, and nothing keeps a film unpolarised. So a stack's barriers are for the film's middle, between faces whose own can differ by 2 eV. An insulator that is grown on a sheet may meet it quite differently, and its screening of the sheet's gap isn't included.", "A stack has a gap if r²SCAN gives it over 0.3 eV at its one k-point. The others are averaged in, and the mean is unsound if they are the majority.", "By our own rule, a cell is partly crystallised if its cations' strongest Bragg peak is over half a perfect crystal's. Glassy ones have 0.15 to 0.4 of it, and some lie between.", "The hybrid's gaps of these glasses can miss those of real films by about 2 eV either way. Silica's is 9.9 eV against a measured 8.9 (Afanas'ev and Stesmans, 2000).", "The quick quench leaves defects in some films, such as molecules of water, or silicon with under four anions."], "caution": "Some of these results are doubtful; see the notes after them.", "this_stack": {"electron_barrier_ev": 3.339, "hole_barrier_ev": -0.514, "r2scan_gap_at_one_k_point_ev": 0.391}, "mean_of_all_stacks": {"electron_barrier_ev": 2.823, "hole_barrier_ev": 0.002, "percent_with_a_gap": 93.75}, "partly_crystallised": false, "strongest_bragg_peak_of_the_cations": 0.351, "closest_pair_across_without_hydrogen": {"atoms": "S–O", "angstrom": 2.82}, "hydrogens_on_no_anion": 0, "oxygens_with_two_or_more_hydrogens": 0, "quench_ps": 15.6, "structure_from_learned_potential": {"lattice_angstrom": [[10.97, 0.0, 0.0], [-5.485, 9.5, 0.0], [0.0, 0.0, 25.876]], "sites_fractional": [["W", 0.1422, 0.637, 0.0487], ["S", 0.8096, 0.3033, 0.9906], ["S", 0.8077, 0.3041, 0.1111], ["W", 0.3083, 0.9714, 0.0485], ["S", 0.9746, 0.6368, 0.9889], ["S", 0.9729, 0.6347, 0.1069], ["W", 0.1427, 0.1378, 0.0511], ["S", 0.8082, 0.805, 0.9893], ["S", 0.8096, 0.8032, 0.1101], ["W", 0.3089, 0.4715, 0.0507], ["S", 0.9768, 0.1375, 0.9915], ["S", 0.9752, 0.1371, 0.1117], ["W", 0.4762, 0.8046, 0.0489], ["S", 0.1413, 0.4685, 0.9902], ["S", 0.1425, 0.4738, 0.1108], ["W", 0.4752, 0.3045, 0.0506], ["S", 0.1416, 0.9727, 0.9888], ["S", 0.1419, 0.9691, 0.109], ["W", 0.6415, 0.637, 0.0497], ["S", 0.3078, 0.3038, 0.9909], ["S", 0.3096, 0.305, 0.1117], ["W", 0.8087, 0.9705, 0.0507], ["S", 0.4745, 0.6362, 0.9891], ["S", 0.4763, 0.6398, 0.1102], ["W", 0.6419, 0.1372, 0.0505], ["S", 0.3085, 0.8045, 0.9881], ["S", 0.3085, 0.8048, 0.1082], ["W", 0.8062, 0.4686, 0.0494], ["S", 0.4767, 0.1393, 0.9893], ["S", 0.4734, 0.136, 0.1101], ["W", 0.9751, 0.8043, 0.0488], ["S", 0.6407, 0.4695, 0.9893], ["S", 0.6423, 0.4715, 0.1106], ["W", 0.9759, 0.3045, 0.0513], ["S", 0.6444, 0.973, 0.9895], ["S", 0.641, 0.9699, 0.1104], ["Ca", 0.1897, 0.1468, 0.5308], ["O", 0.7415, 0.9285, 0.4353], ["O", 0.7885, 0.4358, 0.3973], ["O", 0.5427, 0.064, 0.2296], ["O", 0.2114, 0.19, 0.4456], ["O", 0.9462, 0.0624, 0.5211], ["O", 0.9236, 0.0138, 0.7002], ["Ca", 0.7182, 0.1345, 0.4078], ["Ca", 0.583, 0.5659, 0.5818], ["O", 0.8783, 0.7172, 0.7574], ["Ca", 0.9081, 0.6259, 0.5808], ["Ca", 0.4914, 0.2937, 0.6343], ["Ca", 0.9564, 0.8755, 0.2221], ["O", 0.3419, 0.1832, 0.3523], ["O", 0.1558, 0.5887, 0.3469], ["O", 0.3673, 0.5419, 0.7738], ["O", 0.9738, 0.6292, 0.6692], ["O", 0.4821, 0.0508, 0.4009], ["O", 0.2891, 0.9053, 0.2971], ["Ca", 0.2122, 0.9377, 0.6199], ["Ca", 0.201, 0.275, 0.3661], ["O", 0.7753, 0.446, 0.7946], ["O", 0.9782, 0.2848, 0.4166], ["Ca", 0.7324, 0.4094, 0.484], ["Ca", 0.0171, 0.9519, 0.7808], ["O", 0.1376, 0.4689, 0.862], ["Ca", 0.2104, 0.3804, 0.594], ["O", 0.6263, 0.5542, 0.8538], ["Ca", 0.1142, 0.2211, 0.8661], ["O", 0.7048, 0.647, 0.3713], ["Ca", 0.3964, 0.4131, 0.4792], ["O", 0.409, 0.7725, 0.8519], ["Ca", 0.499, 0.1093, 0.5357], ["O", 0.5619, 0.0148, 0.7647], ["O", 0.1342, 0.1916, 0.7791], ["O", 0.181, 0.8769, 0.7945], ["O", 0.1972, 0.3405, 0.2849], ["O", 0.1937, 0.0744, 0.2297], ["Ca", 0.9738, 0.2996, 0.5093], ["Ca", 0.1419, 0.9731, 0.3258], ["O", 0.138, 0.1198, 0.6165], ["O", 0.2808, 0.7987, 0.6936], ["O", 0.3036, 0.717, 0.4505], ["Ca", 0.5819, 0.8933, 0.253], ["O", 0.8085, 0.7706, 0.5902], ["O", 0.7324, 0.2016, 0.5002], ["Ca", 0.3724, 0.306, 0.2598], ["Ca", 0.7756, 0.2712, 0.6137], ["O", 0.5803, 0.3362, 0.2883], ["Ca", 0.1748, 0.7185, 0.8502], ["O", 0.3488, 0.2343, 0.7037], ["O", 0.3765, 0.4863, 0.3919], ["Ca", 0.9145, 0.6723, 0.3953], ["O", 0.1458, 0.7415, 0.5741], ["Ca", 0.8028, 0.7885, 0.4996], ["O", 0.9441, 0.7748, 0.2997], ["O", 0.6978, 0.413, 0.5769], ["Hf", 0.9004, 0.3855, 0.8501], ["Ca", 0.5335, 0.3189, 0.8789], ["O", 0.7008, 0.2521, 0.8653], ["O", 0.5255, 0.8003, 0.3341], ["Ca", 0.4871, 0.8815, 0.6284], ["O", 0.6107, 0.5315, 0.6712], ["O", 0.768, 0.1776, 0.314], ["O", 0.1351, 0.9516, 0.7026], ["O", 0.3672, 0.6131, 0.6126], ["O", 0.0998, 0.5995, 0.774], ["Hf", 0.0977, 0.7484, 0.7299], ["O", 0.5046, 0.2894, 0.4557], ["Ca", 0.4255, 0.5552, 0.6887], ["O", 0.7287, 0.0474, 0.6167], ["Ca", 0.7703, 0.7659, 0.6847], ["Hf", 0.3339, 0.0994, 0.4281], ["O", 0.2094, 0.4325, 0.5072], ["O", 0.4866, 0.9016, 0.5435], ["O", 0.9027, 0.8458, 0.8557], ["Ca", 0.7369, 0.0451, 0.7063], ["Ca", 0.3297, 0.8204, 0.3735], ["O", 0.3382, 0.3357, 0.8697], ["Ca", 0.957, 0.1606, 0.2802], ["Hf", 0.1417, 0.159, 0.693], ["Ca", 0.148, 0.5956, 0.6319], ["Ca", 0.9245, 0.3965, 0.3451], ["Ca", 0.699, 0.9898, 0.5199], ["Ca", 0.1648, 0.7911, 0.489], ["O", 0.8089, 0.942, 0.2497], ["Ca", 0.3466, 0.5775, 0.3044], ["Ca", 0.1862, 0.5019, 0.424], ["Ca", 0.7233, 0.2784, 0.2411], ["O", 0.9076, 0.6624, 0.4863], ["O", 0.3895, 0.3471, 0.5665], ["Ca", 0.1022, 0.6763, 0.2765], ["O", 0.5869, 0.8014, 0.6992], ["Ca", 0.3773, 0.3362, 0.7814], ["Hf", 0.8171, 0.6287, 0.8291], ["Ca", 0.3654, 0.0451, 0.7342], ["O", 0.526, 0.556, 0.2494], ["O", 0.088, 0.7759, 0.2006], ["O", 0.5672, 0.6461, 0.5007], ["Ca", 0.7725, 0.4904, 0.7091], ["Ca", 0.9034, 0.0045, 0.6059], ["Ca", 0.32, 0.9373, 0.2129], ["Ca", 0.4236, 0.5683, 0.8594], ["O", 0.8923, 0.4845, 0.2679], ["Ca", 0.78, 0.862, 0.3345], ["Ca", 0.4267, 0.7788, 0.7599], ["Ca", 0.5676, 0.4039, 0.3764], ["Ca", 0.5486, 0.7115, 0.4127], ["O", 0.1711, 0.3564, 0.6832], ["Ca", 0.3713, 0.6766, 0.5264], ["O", 0.3352, 0.7151, 0.2316], ["O", 0.4409, 0.073, 0.6227], ["Ca", 0.9735, 0.0787, 0.4313], ["O", 0.1635, 0.8965, 0.4064], ["O", 0.884, 0.274, 0.7875], ["Hf", 0.6626, 0.2178, 0.7819], ["O", 0.9963, 0.0586, 0.3463], ["O", 0.4861, 0.2176, 0.7981], ["Ca", 0.4988, 0.108, 0.3154], ["Ca", 0.7416, 0.5659, 0.2841], ["Ca", 0.1215, 0.4078, 0.7619], ["O", 0.9412, 0.5839, 0.8734], ["O", 0.2844, 0.0231, 0.5041], ["O", 0.9284, 0.2418, 0.8962], ["O", 0.6966, 0.261, 0.7036], ["O", 0.9978, 0.391, 0.5899], ["H", 0.1836, 0.1136, 0.1978], ["H", 0.3146, 0.6582, 0.201], ["H", 0.0472, 0.691, 0.1806], ["H", 0.5218, 0.5897, 0.2156], ["H", 0.8723, 0.8508, 0.8901], ["H", 0.8337, 0.1683, 0.9032], ["H", 0.4759, 0.867, 0.8621], ["H", 0.1378, 0.4592, 0.8992]]}, "structure_after_r2scan": {"lattice_angstrom": [[10.97, 0.0, 0.0], [-5.485, 9.5, 0.0], [0.0, 0.0, 25.876]], "sites_fractional": [["W", 0.065, 0.593, 0.0498], ["S", 0.7326, 0.2585, 0.9895], ["S", 0.7308, 0.2579, 0.1113], ["W", 0.2318, 0.9254, 0.0485], ["S", 0.8973, 0.5915, 0.9892], ["S", 0.8968, 0.5908, 0.1101], ["W", 0.0642, 0.0921, 0.0496], ["S", 0.7317, 0.7596, 0.9892], ["S", 0.7309, 0.7567, 0.1108], ["W", 0.2311, 0.4258, 0.0493], ["S", 0.8958, 0.0902, 0.9905], ["S", 0.8987, 0.0919, 0.1114], ["W", 0.3996, 0.7594, 0.0483], ["S", 0.063, 0.426, 0.9898], ["S", 0.0661, 0.4269, 0.1108], ["W", 0.3977, 0.2587, 0.0488], ["S", 0.0638, 0.9251, 0.9885], ["S", 0.0656, 0.9262, 0.1093], ["W", 0.565, 0.5911, 0.0492], ["S", 0.2297, 0.2582, 0.9885], ["S", 0.2319, 0.2595, 0.1099], ["W", 0.7308, 0.9246, 0.0508], ["S", 0.3988, 0.5913, 0.9881], ["S", 0.3987, 0.5927, 0.1095], ["W", 0.5656, 0.0917, 0.0498], ["S", 0.231, 0.7579, 0.9878], ["S", 0.2348, 0.7603, 0.1088], ["W", 0.7312, 0.4245, 0.05], ["S", 0.3996, 0.0924, 0.9881], ["S", 0.3979, 0.0925, 0.1093], ["W", 0.8978, 0.7581, 0.0496], ["S", 0.5657, 0.4248, 0.9886], ["S", 0.5634, 0.424, 0.1102], ["W", 0.8983, 0.2588, 0.0505], ["S", 0.5676, 0.927, 0.9886], ["S", 0.5632, 0.9242, 0.1108], ["Ca", 0.2096, 0.1573, 0.5323], ["O", 0.7594, 0.9388, 0.4362], ["O", 0.8016, 0.4452, 0.3947], ["O", 0.5484, 0.0751, 0.2255], ["O", 0.2272, 0.2024, 0.4464], ["O", 0.971, 0.0881, 0.523], ["O", 0.9501, 0.0215, 0.6995], ["Ca", 0.729, 0.1382, 0.4082], ["Ca", 0.6052, 0.581, 0.5788], ["O", 0.8912, 0.7259, 0.7543], ["Ca", 0.928, 0.6284, 0.5799], ["Ca", 0.5111, 0.3125, 0.628], ["Ca", 0.9705, 0.8836, 0.2251], ["O", 0.3545, 0.1953, 0.3516], ["O", 0.1641, 0.6008, 0.3474], ["O", 0.4041, 0.5518, 0.772], ["O", 0.9985, 0.654, 0.6727], ["O", 0.4962, 0.0636, 0.4], ["O", 0.3003, 0.9155, 0.2962], ["Ca", 0.2341, 0.9416, 0.6236], ["Ca", 0.2117, 0.2862, 0.3671], ["O", 0.8258, 0.4707, 0.8011], ["O", 0.9939, 0.2974, 0.4151], ["Ca", 0.7466, 0.4158, 0.4819], ["Ca", 0.0198, 0.9684, 0.7807], ["O", 0.1748, 0.4834, 0.862], ["Ca", 0.2236, 0.3972, 0.5934], ["O", 0.6936, 0.5995, 0.8591], ["Ca", 0.1608, 0.2471, 0.8656], ["O", 0.7216, 0.661, 0.3749], ["Ca", 0.408, 0.4258, 0.4784], ["O", 0.4476, 0.7908, 0.8508], ["Ca", 0.5194, 0.1174, 0.5357], ["O", 0.5957, 0.025, 0.7666], ["O", 0.1643, 0.2072, 0.7796], ["O", 0.1103, 0.8279, 0.8108], ["O", 0.207, 0.3486, 0.285], ["O", 0.205, 0.079, 0.2272], ["Ca", 0.9877, 0.3139, 0.5098], ["Ca", 0.154, 0.9822, 0.3285], ["O", 0.1621, 0.1139, 0.6185], ["O", 0.3085, 0.8296, 0.6936], ["O", 0.3209, 0.7323, 0.4507], ["Ca", 0.5991, 0.9149, 0.2564], ["O", 0.829, 0.7801, 0.5866], ["O", 0.7463, 0.2075, 0.4989], ["Ca", 0.384, 0.3117, 0.2633], ["Ca", 0.7896, 0.2781, 0.6147], ["O", 0.5955, 0.3462, 0.2889], ["Ca", 0.2119, 0.725, 0.8521], ["O", 0.3816, 0.2589, 0.6999], ["O", 0.3874, 0.4998, 0.3912], ["Ca", 0.9333, 0.6814, 0.3949], ["O", 0.1685, 0.7526, 0.5747], ["Ca", 0.8158, 0.7913, 0.4955], ["O", 0.9597, 0.7818, 0.301], ["O", 0.711, 0.4188, 0.5736], ["Hf", 0.9376, 0.4001, 0.8531], ["Ca", 0.5985, 0.3639, 0.8702], ["O", 0.7364, 0.2591, 0.8667], ["O", 0.5383, 0.8129, 0.3352], ["Ca", 0.5083, 0.8858, 0.6285], ["O", 0.6365, 0.541, 0.6672], ["O", 0.7748, 0.1803, 0.3116], ["O", 0.1784, 0.9775, 0.7151], ["O", 0.3819, 0.6265, 0.6139], ["O", 0.168, 0.6354, 0.7706], ["Hf", 0.1187, 0.7696, 0.7339], ["O", 0.5196, 0.304, 0.4549], ["Ca", 0.4491, 0.5587, 0.6866], ["O", 0.753, 0.0567, 0.6166], ["Ca", 0.791, 0.7711, 0.6822], ["Hf", 0.3505, 0.1137, 0.4286], ["O", 0.2226, 0.4483, 0.5071], ["O", 0.508, 0.9134, 0.5444], ["O", 0.9168, 0.8742, 0.8582], ["Ca", 0.7632, 0.0514, 0.7045], ["Ca", 0.3428, 0.8329, 0.3738], ["O", 0.39, 0.3632, 0.8682], ["Ca", 0.9691, 0.1687, 0.281], ["Hf", 0.1708, 0.169, 0.6936], ["Ca", 0.1667, 0.6111, 0.6366], ["Ca", 0.9361, 0.403, 0.344], ["Ca", 0.7223, 0.9999, 0.5215], ["Ca", 0.1809, 0.8055, 0.4895], ["O", 0.8207, 0.9488, 0.2492], ["Ca", 0.3595, 0.5878, 0.3057], ["Ca", 0.1983, 0.5164, 0.4243], ["Ca", 0.7326, 0.287, 0.2414], ["O", 0.9252, 0.6674, 0.4862], ["O", 0.4011, 0.3634, 0.5658], ["Ca", 0.1144, 0.6856, 0.2767], ["O", 0.6076, 0.8103, 0.6964], ["Ca", 0.4042, 0.3417, 0.7793], ["Hf", 0.8878, 0.6701, 0.8315], ["Ca", 0.4356, 0.0844, 0.7174], ["O", 0.5365, 0.56, 0.2529], ["O", 0.0814, 0.7667, 0.1953], ["O", 0.5797, 0.6577, 0.5003], ["Ca", 0.7916, 0.5016, 0.7141], ["Ca", 0.9281, 0.0122, 0.6051], ["Ca", 0.3249, 0.938, 0.2131], ["Ca", 0.4811, 0.5961, 0.8541], ["O", 0.9058, 0.4945, 0.2644], ["Ca", 0.7928, 0.8716, 0.3366], ["Ca", 0.4454, 0.7849, 0.757], ["Ca", 0.5814, 0.4176, 0.3767], ["Ca", 0.5604, 0.7244, 0.4139], ["O", 0.1921, 0.363, 0.6819], ["Ca", 0.3836, 0.6889, 0.5272], ["O", 0.3507, 0.7277, 0.2315], ["O", 0.4701, 0.0897, 0.6259], ["Ca", 0.9907, 0.093, 0.4329], ["O", 0.1789, 0.9092, 0.4077], ["O", 0.9245, 0.2944, 0.7887], ["Hf", 0.7035, 0.2268, 0.7838], ["O", 0.0087, 0.0678, 0.3471], ["O", 0.536, 0.2468, 0.7925], ["Ca", 0.5089, 0.1191, 0.3154], ["Ca", 0.7549, 0.5749, 0.2857], ["Ca", 0.1555, 0.4235, 0.7609], ["O", 0.9864, 0.5942, 0.8809], ["O", 0.3068, 0.0372, 0.5041], ["O", 0.9646, 0.2506, 0.8981], ["O", 0.7268, 0.2691, 0.7054], ["O", 0.0113, 0.4149, 0.5908], ["H", 0.1909, 0.1292, 0.1992], ["H", 0.3293, 0.6659, 0.2022], ["H", 0.0207, 0.6666, 0.1901], ["H", 0.5309, 0.6088, 0.2228], ["H", 0.8312, 0.8481, 0.8768], ["H", 0.8666, 0.1781, 0.9], ["H", 0.5171, 0.8899, 0.8532], ["H", 0.1791, 0.478, 0.8995]]}, "definitions": "The barrier for holes is the channel's valence edge less the insulator's, and that for electrons is the insulator's conduction edge less the channel's. By our own rule, the glass's valence edge passes over one filled level for every 20 anions, which in oxides usually puts it 0.2 to 0.7 eV under the highest, and with nitrogen can put it further. Its conduction edge passes over up to as many empty levels that are spread over fewer than ten atoms.", "notes_on_the_results": {"caveats": ["Half or more of this design's stacks partly crystallised, so its mean barriers aren't those of a wholly amorphous insulator."]}, "run_times": ["r²SCAN and HSE06 on the channel in our DFT code, 2 runs (3 to 12 atoms): 22 to 28 s each on 16 vCPUs (AMD EPYC, Intel Xeon).", "melt, quench and vibrations of the glass with PET-MAD, 6 runs (109 atoms): 2,020 to 2,781 s each on 4 vCPUs (AMD EPYC).", "r²SCAN relaxation of the glass in our DFT code, 6 runs (109 atoms): 121 to 894 s each on 16 vCPUs (AMD EPYC).", "levels of the glass in our DFT code, once with HSE06 and twice with dielectric-dependent PBE0, 6 runs (109 atoms): 330 to 530 s each on 16 vCPUs (AMD EPYC).", "melt and quench of the film with PET-MAD, 16 runs (134 atoms): 1,452 to 2,256 s each on 4 vCPUs (AMD EPYC, Intel Xeon).", "relaxation of the sheet on the film with PET-MAD and D3, 16 runs (170 atoms): 357 to 1,421 s each on 4 vCPUs (AMD EPYC, Intel Xeon).", "r²SCAN+rVV10 relaxation of the stack in our DFT code, 16 runs (170 atoms): 91 to 228 s each on 16 vCPUs (AMD EPYC, Intel Xeon)."]}